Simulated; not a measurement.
{"formula": "CuBr", "space_group": "Fm-3m", "property": "Bader charges", "method": {"name": "r²SCAN, with Bader's analysis of the density", "program": "our DFT code", "known_error": "In our tests on over 100 crystals, our DFT code's and VASP's mean charges of an element differed by 0.01 e in the median, and by about 0.3 e at most, in perchlorates, where our DFT code's match a calculation with all the electrons."}, "notes": ["A Bader charge is not an oxidation state: in a salt it's usually smaller, and in an alloy it also counts how the atoms share the space.", "Our own script averages the atoms' charges, and gives any maximum of the density on a bond between two like atoms of a non-metal or metalloid to those atoms.", "The remaining notes are on the crystal's structure and ground state.", "Another structure of this formula, one from Alexandria in space group I4/m, lies 193 meV per atom below the crystal.", "r²SCAN binds monovalent Cu in halides too weakly against divalent Cu and the metal, by 0.3 to 0.5 eV for each Cu atom in our tests against measurement. So it makes the real CuCl, CuBr and CuI unstable, and halides with less Cu too stable.", "r²SCAN puts Cu's and Ag's filled d levels too high, so such a compound's gap is typically 1 to 2 eV too narrow, and can close."], "caution": "The crystal's structure or ground state is in some doubt; see the notes after the results.", "structure": {"cell": {"a": 5.353}, "sites": [["Cu", "4a", 0, 0, 0], ["Br", "4b", 0.5, 0.5, 0.5]], "relaxed_in": "r²SCAN", "starting_structure": "a calculated one from the Materials Project"}, "values": {"mean_charges_e": {"Cu": 0.59, "Br": -0.59}, "mean_basin_volumes_Å3": {"Cu": 13.2, "Br": 25.2}}, "ground_state": {"method": "r²SCAN", "program": "our DFT code", "energy_above_hull_meV_per_atom": 199, "magnetic_order": "none"}, "notes_on_the_results": {"notes": ["The remaining notes are on the crystal's structure and ground state.", "Another structure of this formula, a measured one (COD 9013929) in space group F-43m, lies 151 meV per atom below the crystal."]}, "run_times": {"this_property": ["Our DFT code, r²SCAN single point with Bader charges (2 atoms, 1,024 k-points): 3 s on 4 vCPUs (Intel Xeon)."]}}